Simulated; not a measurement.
{"formula": "TiTa5Ir2", "space_group": "P-4m2", "property": "optical response and colour of a metal", "method": {"name": "r²SCAN", "program": "dft", "known_error": "In our tests on 21 metals, its reflectance near 633 nm missed the measured one by 4 percentage points in the median, but by 19 to 28 in copper, TiN and AuAl₂, and in an earlier test by 38 in VN."}, "notes": ["The spectrum is that of independent particles, without local fields or spin–orbit coupling. The free electrons' damping isn't calculated, but taken as 0.1 eV. The transitions between bands are smeared by 0.1 eV, and their lifetimes, which would smooth peaks and dips, are left out.", "A reflectance is a flat surface's at normal incidence, and the colour is that of its mirror reflection in daylight. They and ε are means over polarisations. The film is free-standing and has that mean ε, and the sunlight is AM1.5G. The sphere is far smaller than the wavelength, and a value for a range is a mean over photon energy.", "The lowest plasmon is taken as the first energy at which ε₁ rises through zero with an ε₂ under 2, or under 5 if that zero is sharp. The strongest peak of energy loss can lie far higher. Over 8 eV ε₁ often grazes zero, so the plasmon can be many eV wide, and another zero could have counted. Its energy hasn't been tested against measurement."], "values": {"unscreened_plasma_energy_of_free_electrons_eV": 3.88, "least_unscreened_plasma_energy_over_polarisations_eV": 3.78, "polarisation_of_plasmon_and_onset": "none, as they are those of the mean ε", "lowest_plasmon_eV": 23.29, "interband_onset_eV": null, "reflectance_percent": {"450 nm": 66, "550 nm": 63, "633 nm": 62, "650 nm": 62}, "permittivity_at_633_nm": {"ε1": 5.3, "ε2": 39}, "interband_ε2": {"0.5 eV": 72, "0.75 eV": 56, "1 eV": 51, "1.25 eV": 37, "1.5 eV": 39, "2 eV": 39, "3 eV": 17, "5 eV": 10}, "colour_CIELAB": {"L*": 84, "a*": 0, "b*": -2, "C*": 2}, "sunlight_absorbed_by_an_opaque_piece_percent": 37, "daylight_through_a_10_nm_film_percent": 11, "width_of_hyperbolic_range_eV": 0.0, "absorption_of_a_small_sphere_in_water_um2_per_um3": {"400 to 700 nm": 9.2, "700 to 1350 nm": 3.2}, "mean_interband_ε2_from_800_to_2500_nm": 49}, "structure": {"cell": {"a": 5.128, "c": 5.084}, "sites": [["Ti", "1a", 0, 0, 0], ["Ta", "1d", 0, 0, 0.5], ["Ta", "4k", 0.2501, 0.5, 0.2471], ["Ir", "2g", 0, 0.5, 0.749]], "relaxed_in": "r²SCAN", "starting_structure": "a calculated one from the Open Quantum Materials Database"}, "ground_state": {"method": "r²SCAN", "program": "dft", "energy_above_hull_meV_per_atom": 0, "magnetic_order": "none"}, "notes_on_the_results": {"notes": ["The free electrons' plasma energy is 3.88 eV (3.8 across c and 4.1 along c). The mean ε₁ first rises through zero at 0.43 eV, but with an ε₂ of 81 that is too damped to count as a plasmon. The lowest zero that is sharp, or has little loss, is the plasmon at 23.29 eV.", "Up to 8 eV, the mean ε₂ of the transitions between bands has a local peak of 74 at 0.5 eV. It is already over 1 at 0.3 eV, the lowest energy that is looked at, so no onset is given. A clear window, in which it stays under 1 just above the plasmon, is looked for only where the plasmon lies under 5 eV.", "The absorption of a small sphere of it in water has no strong, clear peak between 0.5 and 5 eV, but rises to 47 μm² per μm³ by 5 eV. The sphere's plasmon needs ε₁ near −3.5 and a small ε₂.", "From 4.34 eV to 5.17 eV, ε₁ is negative for one polarisation and positive for another, and that is the widest of several such stretches. But to count as hyperbolic it has to be larger in size than ε₂ in both, and no such range is 0.05 eV wide. Within that stretch it comes nearest at 4.48 eV, where ε is −1.0 + 11i across c and 0.92 + 10i along c."]}, "run_times": {"this_property": ["r²SCAN single point with independent-particle optics (8 atoms, 432 k-points, 81 empty bands, k·p interpolation between the k-points): 23 min on 4 vCPUs (AMD EPYC)."]}}